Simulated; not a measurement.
{"series": "Short-range repulsion between Y and another atom", "what_changes": "the other atom's element", "about": "These values are gathered from the members' own records, and the series may have further members that aren't given here. A pair of members is compared in the methods that have both. The methods disagree on it if two put it in opposite orders, each by more than any stated margin, and it's otherwise too close to tell if one is within that margin. Signs are counted likewise. A percentage is null where the mean size is within the margin. Agreement between methods doesn't show that they're right.", "quantities": [{"quantity": "the closest approach at 10 eV, in Å", "methods_and_checks": [{"for": ["H", "He", "Li", "Be", "B", "C", "N", "O", "F", "Ne", "Na", "Mg", "Al", "Si", "P", "S", "Cl", "Ar", "K", "Ca", "Sc", "Ti", "V", "Cr", "Mn", "Fe", "Co", "Ni", "Cu", "Zn", "Ga", "Ge", "As", "Se", "Br", "Rb", "Sr", "Y", "Zr", "Nb", "Mo", "Ru", "Rh", "Pd", "Ag", "Cd", "In", "Sn", "Sb", "Te", "I", "Xe", "Cs", "Ba", "La", "Lu", "Hf", "Ta", "W", "Re", "Os", "Ir", "Pt", "Au", "Hg", "Tl", "Pb", "Bi"], "about": "All-electron calculations in PySCF, spin-unrestricted, with scalar relativity (spin-free X2C), Gaussian nuclei, density fitting and no spin–orbit coupling. The basis is Dyall's uncontracted all-electron triple-zeta one, to which we added even-tempered diffuse functions, and d and f functions in its gaps. It has no counterpoise correction. Of the functionals, r²SCAN is the main one, and only ωB97M-V has a term for dispersion. At each distance r²SCAN searched the spins and the numbers of filled σ, π, δ and φ orbitals, in the like double-zeta basis, with real orbitals and the symmetry C2v. It moved one electron at a time, tried the neighbouring distances' configurations and orbitals, and tried opposite spins on the two atoms. The other methods ranked up to twelve of its configurations within 2 eV of its lowest, in that basis. Its own lowest few and each of theirs were then run in the triple-zeta basis, where each method gives its lowest. They all start from r²SCAN's orbitals, so they can miss a state that it puts higher or lacks, as where Hartree–Fock would part the two spins further, or slide into another of the same symmetry. No solution's stability was tested, so one may be a saddle point, and too high. For each free atom, up to eight within 2 eV were run in every method. A d-block atom was also run from every high-spin filling of its s and d orbitals, and of their hybrids. Under about 100 eV, Hartree–Fock then made a like search of its own for the pair, and gives the lower of its two results. MP2 and CCSD(T) weren't run on that search's states. The turning point of a head-on collision with that energy in the centre-of-mass frame, by interpolating each method's energies. MP2 and CCSD(T) freeze the inner shells of heavy pairs. Hartree–Fock has no correlation, so it's also tallied apart. Pairs of noble gases missed our check against 26 curves of 14 pairs, which were fitted to the scattering of fast beams between 1954 and 1974, and mostly come from one review (Leonas, Sov. Phys. Usp. 15, 266 (1973)). At the middles of those curves, from 0.4 to 78 eV, r²SCAN's closest approach is off by a mean 5.4% (the mark was 5%, the signed mean is +3.7% and the worst 13%), CCSD(T)'s by 5.4% and the ZBL formula's by 9.7%. In its changes between pairs, of a mean 0.61 Å, r²SCAN is off by 21% (the mark was a third), with the right sign in 219 of the 222 over 0.1 Å. Other pairs are unchecked."}, {"for": ["Tc"], "about": "All-electron calculations in PySCF, spin-unrestricted, with scalar relativity (spin-free X2C), Gaussian nuclei, density fitting and no spin–orbit coupling. The basis is Dyall's uncontracted all-electron triple-zeta one, to which we added even-tempered diffuse functions, and d and f functions in its gaps. It has no counterpoise correction. Of the functionals, r²SCAN is the main one, and only ωB97M-V has a term for dispersion. At each distance r²SCAN searched the spins and the numbers of filled σ, π, δ and φ orbitals, in the like double-zeta basis, with real orbitals and the symmetry C2v. It moved one electron at a time, tried the neighbouring distances' configurations and orbitals, and tried opposite spins on the two atoms. The other methods ranked up to twelve of its configurations within 2 eV of its lowest, in that basis. Its own lowest few and each of theirs were then run in the triple-zeta basis, where each method gives its lowest. They all start from r²SCAN's orbitals, so they can miss a state that it puts higher or lacks, as where Hartree–Fock would part the two spins further, or slide into another of the same symmetry. No solution's stability was tested, so one may be a saddle point, and too high. For each free atom, up to eight within 2 eV were run in every method. A d-block atom was also run from every high-spin filling of its s and d orbitals, and of their hybrids. Under about 100 eV, Hartree–Fock then made a like search of its own for the pair, and gives the lower of its two results. MP2 and CCSD(T) weren't run on that search's states. Since r²SCAN doesn't keep Tc's d⁵s², every method, with MP2 and CCSD(T), was also run under about 15 eV from the free atoms' Hartree–Fock orbitals, with Tc in that state and any spins opposed, and gives its lowest result. The turning point of a head-on collision with that energy in the centre-of-mass frame, by interpolating each method's energies. MP2 and CCSD(T) freeze the inner shells of heavy pairs. Hartree–Fock has no correlation, so it's also tallied apart. Pairs of noble gases missed our check against 26 curves of 14 pairs, which were fitted to the scattering of fast beams between 1954 and 1974, and mostly come from one review (Leonas, Sov. Phys. Usp. 15, 266 (1973)). At the middles of those curves, from 0.4 to 78 eV, r²SCAN's closest approach is off by a mean 5.4% (the mark was 5%, the signed mean is +3.7% and the worst 13%), CCSD(T)'s by 5.4% and the ZBL formula's by 9.7%. In its changes between pairs, of a mean 0.61 Å, r²SCAN is off by 21% (the mark was a third), with the right sign in 219 of the 222 over 0.1 Å. Other pairs are unchecked."}], "members": [{"member": "H", "r²SCAN": 0.986, "LDA": 0.972, "PBE0": 0.982, "ωB97M-V": 0.979, "Hartree–Fock": 1.005, "MP2": 0.981, "CCSD(T)": 0.98}, {"member": "He", "r²SCAN": 1.221, "LDA": 1.198, "PBE0": 1.216, "ωB97M-V": 1.22, "Hartree–Fock": 1.24, "MP2": 1.222, "CCSD(T)": 1.223}, {"member": "Li", "r²SCAN": 1.298, "LDA": 1.274, "PBE0": 1.297, "ωB97M-V": 1.302, "Hartree–Fock": 1.331, "MP2": 1.314, "CCSD(T)": 1.307}, {"member": "Be", "r²SCAN": 1.332, "LDA": 1.304, "PBE0": 1.333, "ωB97M-V": 1.346, "Hartree–Fock": 1.385, "MP2": 1.358, "CCSD(T)": 1.358}, {"member": "B", "r²SCAN": 1.263, "LDA": 1.236, "PBE0": 1.262, "ωB97M-V": 1.267, "Hartree–Fock": 1.327, "MP2": 1.269, "CCSD(T)": 1.281}, {"member": "C", "r²SCAN": 1.217, "LDA": 1.196, "PBE0": 1.215, "ωB97M-V": 1.221, "Hartree–Fock": 1.271, "MP2": 1.221, "CCSD(T)": 1.231}, {"member": "N", "r²SCAN": 1.199, "LDA": 1.175, "PBE0": 1.194, "ωB97M-V": 1.196, "Hartree–Fock": 1.253, "MP2": 1.197, "CCSD(T)": 1.206}, {"member": "O", "r²SCAN": 1.187, "LDA": 1.167, "PBE0": 1.185, "ωB97M-V": 1.188, "Hartree–Fock": 1.22, "MP2": 1.186, "CCSD(T)": 1.193}, {"member": "F", "r²SCAN": 1.254, "LDA": 1.231, "PBE0": 1.251, "ωB97M-V": 1.253, "Hartree–Fock": 1.281, "MP2": 1.249, "CCSD(T)": 1.254}, {"member": "Ne", "r²SCAN": 1.478, "LDA": 1.454, "PBE0": 1.477, "ωB97M-V": 1.482, "Hartree–Fock": 1.502, "MP2": 1.484, "CCSD(T)": 1.484}, {"member": "Na", "r²SCAN": 1.593, "LDA": 1.569, "PBE0": 1.596, "ωB97M-V": 1.603, "Hartree–Fock": 1.638, "MP2": 1.614, "CCSD(T)": 1.606}, {"member": "Mg", "r²SCAN": 1.656, "LDA": 1.636, "PBE0": 1.663, "ωB97M-V": 1.679, "Hartree–Fock": 1.698, "MP2": 1.68, "CCSD(T)": 1.681}, {"member": "Al", "r²SCAN": 1.596, "LDA": 1.573, "PBE0": 1.6, "ωB97M-V": 1.606, "Hartree–Fock": 1.67, "MP2": 1.607, "CCSD(T)": 1.616}, {"member": "Si", "r²SCAN": 1.552, "LDA": 1.525, "PBE0": 1.552, "ωB97M-V": 1.558, "Hartree–Fock": 1.612, "MP2": 1.558, "CCSD(T)": 1.566}, {"member": "P", "r²SCAN": 1.546, "LDA": 1.52, "PBE0": 1.546, "ωB97M-V": 1.552, "Hartree–Fock": 1.608, "MP2": 1.554, "CCSD(T)": 1.564}, {"member": "S", "r²SCAN": 1.533, "LDA": 1.507, "PBE0": 1.532, "ωB97M-V": 1.538, "Hartree–Fock": 1.586, "MP2": 1.536, "CCSD(T)": 1.545}, {"member": "Cl", "r²SCAN": 1.563, "LDA": 1.533, "PBE0": 1.559, "ωB97M-V": 1.564, "Hartree–Fock": 1.608, "MP2": 1.559, "CCSD(T)": 1.568}, {"member": "Ar", "r²SCAN": 1.728, "LDA": 1.693, "PBE0": 1.726, "ωB97M-V": 1.737, "Hartree–Fock": 1.78, "MP2": 1.738, "CCSD(T)": 1.742}, {"member": "K", "r²SCAN": 1.748, "LDA": 1.708, "PBE0": 1.748, "ωB97M-V": 1.763, "Hartree–Fock": 1.839, "MP2": 1.769, "CCSD(T)": 1.779}, {"member": "Ca", "r²SCAN": 1.684, "LDA": 1.656, "PBE0": 1.698, "ωB97M-V": 1.727, "Hartree–Fock": 1.8, "MP2": 1.735, "CCSD(T)": 1.746}, {"member": "Sc", "r²SCAN": 1.593, "LDA": 1.557, "PBE0": 1.602, "ωB97M-V": 1.619, "Hartree–Fock": 1.71, "MP2": 1.603, "CCSD(T)": 1.631}, {"member": "Ti", "r²SCAN": 1.535, "LDA": 1.489, "PBE0": 1.534, "ωB97M-V": 1.55, "Hartree–Fock": 1.67, "MP2": 1.514, "CCSD(T)": 1.553}, {"member": "V", "r²SCAN": 1.487, "LDA": 1.446, "PBE0": 1.493, "ωB97M-V": 1.501, "Hartree–Fock": 1.643, "MP2": 1.449, "CCSD(T)": 1.501}, {"member": "Cr", "r²SCAN": 1.48, "LDA": 1.431, "PBE0": 1.486, "ωB97M-V": 1.492, "Hartree–Fock": 1.643, "MP2": 1.419, "CCSD(T)": 1.488}, {"member": "Mn", "r²SCAN": 1.442, "LDA": 1.391, "PBE0": 1.46, "ωB97M-V": 1.475, "Hartree–Fock": 1.666, "MP2": 1.355, "CCSD(T)": 1.473}, {"member": "Fe", "r²SCAN": 1.39, "LDA": 1.35, "PBE0": 1.405, "ωB97M-V": 1.418, "Hartree–Fock": 1.616, "MP2": 1.342, "CCSD(T)": 1.412}, {"member": "Co", "r²SCAN": 1.38, "LDA": 1.345, "PBE0": 1.393, "ωB97M-V": 1.404, "Hartree–Fock": 1.608, "MP2": 1.335, "CCSD(T)": 1.392}, {"member": "Ni", "r²SCAN": 1.418, "LDA": 1.389, "PBE0": 1.428, "ωB97M-V": 1.436, "Hartree–Fock": 1.579, "MP2": 1.385, "CCSD(T)": 1.425}, {"member": "Cu", "r²SCAN": 1.506, "LDA": 1.487, "PBE0": 1.523, "ωB97M-V": 1.531, "Hartree–Fock": 1.584, "MP2": 1.513, "CCSD(T)": 1.526}, {"member": "Zn", "r²SCAN": 1.643, "LDA": 1.621, "PBE0": 1.658, "ωB97M-V": 1.671, "Hartree–Fock": 1.712, "MP2": 1.659, "CCSD(T)": 1.673}, {"member": "Ga", "r²SCAN": 1.641, "LDA": 1.616, "PBE0": 1.65, "ωB97M-V": 1.658, "Hartree–Fock": 1.719, "MP2": 1.647, "CCSD(T)": 1.664}, {"member": "Ge", "r²SCAN": 1.624, "LDA": 1.597, "PBE0": 1.629, "ωB97M-V": 1.637, "Hartree–Fock": 1.691, "MP2": 1.629, "CCSD(T)": 1.64}, {"member": "As", "r²SCAN": 1.641, "LDA": 1.612, "PBE0": 1.643, "ωB97M-V": 1.653, "Hartree–Fock": 1.708, "MP2": 1.648, "CCSD(T)": 1.658}, {"member": "Se", "r²SCAN": 1.641, "LDA": 1.614, "PBE0": 1.641, "ωB97M-V": 1.65, "Hartree–Fock": 1.696, "MP2": 1.64, "CCSD(T)": 1.652}, {"member": "Br", "r²SCAN": 1.679, "LDA": 1.648, "PBE0": 1.675, "ωB97M-V": 1.681, "Hartree–Fock": 1.726, "MP2": 1.671, "CCSD(T)": 1.683}, {"member": "Rb", "r²SCAN": 1.858, "LDA": 1.82, "PBE0": 1.856, "ωB97M-V": 1.871, "Hartree–Fock": 1.942, "MP2": 1.872, "CCSD(T)": 1.885}, {"member": "Sr", "r²SCAN": 1.811, "LDA": 1.786, "PBE0": 1.82, "ωB97M-V": 1.849, "Hartree–Fock": 1.911, "MP2": 1.844, "CCSD(T)": 1.861}, {"member": "Y", "r²SCAN": 1.726, "LDA": 1.691, "PBE0": 1.726, "ωB97M-V": 1.743, "Hartree–Fock": 1.815, "MP2": 1.73, "CCSD(T)": 1.754}, {"member": "Zr", "r²SCAN": 1.659, "LDA": 1.619, "PBE0": 1.651, "ωB97M-V": 1.664, "Hartree–Fock": 1.75, "MP2": 1.646, "CCSD(T)": 1.672}, {"member": "Nb", "r²SCAN": 1.605, "LDA": 1.568, "PBE0": 1.602, "ωB97M-V": 1.607, "Hartree–Fock": 1.707, "MP2": 1.583, "CCSD(T)": 1.609}, {"member": "Mo", "r²SCAN": 1.581, "LDA": 1.541, "PBE0": 1.579, "ωB97M-V": 1.583, "Hartree–Fock": 1.697, "MP2": 1.551, "CCSD(T)": 1.584}, {"member": "Tc", "r²SCAN": 1.522, "LDA": 1.487, "PBE0": 1.521, "ωB97M-V": 1.53, "Hartree–Fock": 1.645, "MP2": 1.494, "CCSD(T)": 1.533}, {"member": "Ru", "r²SCAN": 1.493, "LDA": 1.464, "PBE0": 1.495, "ωB97M-V": 1.501, "Hartree–Fock": 1.581, "MP2": 1.47, "CCSD(T)": 1.499}, {"member": "Rh", "r²SCAN": 1.499, "LDA": 1.47, "PBE0": 1.501, "ωB97M-V": 1.507, "Hartree–Fock": 1.566, "MP2": 1.482, "CCSD(T)": 1.502}, {"member": "Pd", "r²SCAN": 1.56, "LDA": 1.538, "PBE0": 1.567, "ωB97M-V": 1.58, "Hartree–Fock": 1.616, "MP2": 1.552, "CCSD(T)": 1.567}, {"member": "Ag", "r²SCAN": 1.683, "LDA": 1.653, "PBE0": 1.693, "ωB97M-V": 1.701, "Hartree–Fock": 1.754, "MP2": 1.676, "CCSD(T)": 1.692}, {"member": "Cd", "r²SCAN": 1.803, "LDA": 1.774, "PBE0": 1.81, "ωB97M-V": 1.822, "Hartree–Fock": 1.863, "MP2": 1.808, "CCSD(T)": 1.825}, {"member": "In", "r²SCAN": 1.809, "LDA": 1.778, "PBE0": 1.814, "ωB97M-V": 1.822, "Hartree–Fock": 1.876, "MP2": 1.81, "CCSD(T)": 1.827}, {"member": "Sn", "r²SCAN": 1.789, "LDA": 1.756, "PBE0": 1.791, "ωB97M-V": 1.799, "Hartree–Fock": 1.858, "MP2": 1.789, "CCSD(T)": 1.802}, {"member": "Sb", "r²SCAN": 1.81, "LDA": 1.772, "PBE0": 1.809, "ωB97M-V": 1.817, "Hartree–Fock": 1.883, "MP2": 1.809, "CCSD(T)": 1.821}, {"member": "Te", "r²SCAN": 1.809, "LDA": 1.775, "PBE0": 1.806, "ωB97M-V": 1.816, "Hartree–Fock": 1.869, "MP2": 1.806, "CCSD(T)": 1.819}, {"member": "I", "r²SCAN": 1.842, "LDA": 1.806, "PBE0": 1.835, "ωB97M-V": 1.843, "Hartree–Fock": 1.893, "MP2": 1.83, "CCSD(T)": 1.844}, {"member": "Xe", "r²SCAN": 1.978, "LDA": 1.939, "PBE0": 1.975, "ωB97M-V": 1.987, "Hartree–Fock": 2.039, "MP2": 1.985, "CCSD(T)": 1.991}, {"member": "Cs", "r²SCAN": 1.962, "LDA": 1.925, "PBE0": 1.959, "ωB97M-V": 1.974, "Hartree–Fock": 2.052, "MP2": 1.973, "CCSD(T)": 1.987}, {"member": "Ba", "r²SCAN": 1.888, "LDA": 1.865, "PBE0": 1.896, "ωB97M-V": 1.923, "Hartree–Fock": 1.993, "MP2": 1.923, "CCSD(T)": 1.938}, {"member": "La", "r²SCAN": 1.797, "LDA": 1.764, "PBE0": 1.8, "ωB97M-V": 1.814, "Hartree–Fock": 1.904, "MP2": 1.815, "CCSD(T)": 1.837}, {"member": "Lu", "r²SCAN": 1.717, "LDA": 1.684, "PBE0": 1.727, "ωB97M-V": 1.743, "Hartree–Fock": 1.812, "MP2": 1.703, "CCSD(T)": 1.742}, {"member": "Hf", "r²SCAN": 1.678, "LDA": 1.644, "PBE0": 1.681, "ωB97M-V": 1.697, "Hartree–Fock": 1.77, "MP2": 1.664, "CCSD(T)": 1.697}, {"member": "Ta", "r²SCAN": 1.632, "LDA": 1.6, "PBE0": 1.635, "ωB97M-V": 1.651, "Hartree–Fock": 1.728, "MP2": 1.614, "CCSD(T)": 1.648}, {"member": "W", "r²SCAN": 1.615, "LDA": 1.576, "PBE0": 1.615, "ωB97M-V": 1.621, "Hartree–Fock": 1.719, "MP2": 1.583, "CCSD(T)": 1.615}, {"member": "Re", "r²SCAN": 1.583, "LDA": 1.548, "PBE0": 1.587, "ωB97M-V": 1.602, "Hartree–Fock": 1.703, "MP2": 1.568, "CCSD(T)": 1.603}, {"member": "Os", "r²SCAN": 1.543, "LDA": 1.515, "PBE0": 1.545, "ωB97M-V": 1.557, "Hartree–Fock": 1.634, "MP2": 1.53, "CCSD(T)": 1.556}, {"member": "Ir", "r²SCAN": 1.541, "LDA": 1.514, "PBE0": 1.543, "ωB97M-V": 1.553, "Hartree–Fock": 1.609, "MP2": 1.525, "CCSD(T)": 1.549}, {"member": "Pt", "r²SCAN": 1.58, "LDA": 1.557, "PBE0": 1.585, "ωB97M-V": 1.594, "Hartree–Fock": 1.642, "MP2": 1.572, "CCSD(T)": 1.59}, {"member": "Au", "r²SCAN": 1.686, "LDA": 1.661, "PBE0": 1.695, "ωB97M-V": 1.704, "Hartree–Fock": 1.755, "MP2": 1.685, "CCSD(T)": 1.701}, {"member": "Hg", "r²SCAN": 1.831, "LDA": 1.803, "PBE0": 1.838, "ωB97M-V": 1.851, "Hartree–Fock": 1.889, "MP2": 1.841, "CCSD(T)": 1.86}, {"member": "Tl", "r²SCAN": 1.852, "LDA": 1.82, "PBE0": 1.856, "ωB97M-V": 1.866, "Hartree–Fock": 1.915, "MP2": 1.855, "CCSD(T)": 1.871}, {"member": "Pb", "r²SCAN": 1.845, "LDA": 1.809, "PBE0": 1.845, "ωB97M-V": 1.853, "Hartree–Fock": 1.912, "MP2": 1.84, "CCSD(T)": 1.855}, {"member": "Bi", "r²SCAN": 1.869, "LDA": 1.827, "PBE0": 1.865, "ωB97M-V": 1.872, "Hartree–Fock": 1.942, "MP2": 1.865, "CCSD(T)": 1.876}], "agreement": {"margin": 0.005, "all methods but Hartree–Fock": {"on_each_member's_sign": {"agree": 69, "disagree": 0}, "on_each_pair's_order": {"agree": 2233, "disagree": 41, "too_close_to_tell": 72}}, "all methods": {"on_each_member's_sign": {"agree": 69, "disagree": 0}, "on_each_pair's_order": {"agree": 2099, "disagree": 154, "too_close_to_tell": 93}}, "LDA against r²SCAN": {"on_each_member's_sign": {"agree": 69, "disagree": 0}, "on_each_pair's_order": {"agree": 2289, "disagree": 1, "too_close_to_tell": 56}, "mean_difference": -0.0307, "mean_absolute_difference_as_percent_of_the_mean_size": 1.9, "mean_absolute_difference_in_changes_between_members_as_percent_of_their_mean_size": 3.7}, "PBE0 against r²SCAN": {"on_each_member's_sign": {"agree": 69, "disagree": 0}, "on_each_pair's_order": {"agree": 2297, "disagree": 1, "too_close_to_tell": 48}, "mean_difference": 0.00268, "mean_absolute_difference_as_percent_of_the_mean_size": 0.3, "mean_absolute_difference_in_changes_between_members_as_percent_of_their_mean_size": 2.9}, "ωB97M-V against r²SCAN": {"on_each_member's_sign": {"agree": 69, "disagree": 0}, "on_each_pair's_order": {"agree": 2279, "disagree": 6, "too_close_to_tell": 61}, "mean_difference": 0.0128, "mean_absolute_difference_as_percent_of_the_mean_size": 0.8, "mean_absolute_difference_in_changes_between_members_as_percent_of_their_mean_size": 4.9}, "MP2 against r²SCAN": {"on_each_member's_sign": {"agree": 69, "disagree": 0}, "on_each_pair's_order": {"agree": 2258, "disagree": 28, "too_close_to_tell": 60}, "mean_difference": -0.00372, "mean_absolute_difference_as_percent_of_the_mean_size": 1.0, "mean_absolute_difference_in_changes_between_members_as_percent_of_their_mean_size": 10.3}, "CCSD(T) against r²SCAN": {"on_each_member's_sign": {"agree": 69, "disagree": 0}, "on_each_pair's_order": {"agree": 2272, "disagree": 12, "too_close_to_tell": 62}, "mean_difference": 0.0163, "mean_absolute_difference_as_percent_of_the_mean_size": 1.0, "mean_absolute_difference_in_changes_between_members_as_percent_of_their_mean_size": 5.8}, "Hartree–Fock against r²SCAN": {"on_each_member's_sign": {"agree": 69, "disagree": 0}, "on_each_pair's_order": {"agree": 2144, "disagree": 113, "too_close_to_tell": 89}, "mean_difference": 0.0823, "mean_absolute_difference_as_percent_of_the_mean_size": 5.2, "mean_absolute_difference_in_changes_between_members_as_percent_of_their_mean_size": 19.8}}}, {"quantity": "the closest approach at 100 eV, in Å", "methods_and_checks": [{"for": ["H", "He", "Li", "Be", "B", "C", "N", "O", "F", "Ne", "Na", "Mg", "Al", "Si", "P", "S", "Cl", "Ar", "K", "Ca", "Sc", "Ti", "V", "Cr", "Mn", "Fe", "Co", "Ni", "Cu", "Zn", "Ga", "Ge", "As", "Se", "Br", "Rb", "Sr", "Y", "Zr", "Nb", "Mo", "Ru", "Rh", "Pd", "Ag", "Cd", "In", "Sn", "Sb", "Te", "I", "Xe", "Cs", "Ba", "La", "Lu", "Hf", "Ta", "W", "Re", "Os", "Ir", "Pt", "Au", "Hg", "Tl", "Pb", "Bi"], "about": "All-electron calculations in PySCF, spin-unrestricted, with scalar relativity (spin-free X2C), Gaussian nuclei, density fitting and no spin–orbit coupling. The basis is Dyall's uncontracted all-electron triple-zeta one, to which we added even-tempered diffuse functions, and d and f functions in its gaps. It has no counterpoise correction. Of the functionals, r²SCAN is the main one, and only ωB97M-V has a term for dispersion. At each distance r²SCAN searched the spins and the numbers of filled σ, π, δ and φ orbitals, in the like double-zeta basis, with real orbitals and the symmetry C2v. It moved one electron at a time, tried the neighbouring distances' configurations and orbitals, and tried opposite spins on the two atoms. The other methods ranked up to twelve of its configurations within 2 eV of its lowest, in that basis. Its own lowest few and each of theirs were then run in the triple-zeta basis, where each method gives its lowest. They all start from r²SCAN's orbitals, so they can miss a state that it puts higher or lacks, as where Hartree–Fock would part the two spins further, or slide into another of the same symmetry. No solution's stability was tested, so one may be a saddle point, and too high. For each free atom, up to eight within 2 eV were run in every method. A d-block atom was also run from every high-spin filling of its s and d orbitals, and of their hybrids. Under about 100 eV, Hartree–Fock then made a like search of its own for the pair, and gives the lower of its two results. MP2 and CCSD(T) weren't run on that search's states. The turning point of a head-on collision with that energy in the centre-of-mass frame, by interpolating each method's energies. MP2 and CCSD(T) freeze the inner shells of heavy pairs. Hartree–Fock has no correlation, so it's also tallied apart. Pairs of noble gases missed our check against 26 curves of 14 pairs, which were fitted to the scattering of fast beams between 1954 and 1974, and mostly come from one review (Leonas, Sov. Phys. Usp. 15, 266 (1973)). At the middles of those curves, from 0.4 to 78 eV, r²SCAN's closest approach is off by a mean 5.4% (the mark was 5%, the signed mean is +3.7% and the worst 13%), CCSD(T)'s by 5.4% and the ZBL formula's by 9.7%. In its changes between pairs, of a mean 0.61 Å, r²SCAN is off by 21% (the mark was a third), with the right sign in 219 of the 222 over 0.1 Å. Other pairs are unchecked."}, {"for": ["Tc"], "about": "All-electron calculations in PySCF, spin-unrestricted, with scalar relativity (spin-free X2C), Gaussian nuclei, density fitting and no spin–orbit coupling. The basis is Dyall's uncontracted all-electron triple-zeta one, to which we added even-tempered diffuse functions, and d and f functions in its gaps. It has no counterpoise correction. Of the functionals, r²SCAN is the main one, and only ωB97M-V has a term for dispersion. At each distance r²SCAN searched the spins and the numbers of filled σ, π, δ and φ orbitals, in the like double-zeta basis, with real orbitals and the symmetry C2v. It moved one electron at a time, tried the neighbouring distances' configurations and orbitals, and tried opposite spins on the two atoms. The other methods ranked up to twelve of its configurations within 2 eV of its lowest, in that basis. Its own lowest few and each of theirs were then run in the triple-zeta basis, where each method gives its lowest. They all start from r²SCAN's orbitals, so they can miss a state that it puts higher or lacks, as where Hartree–Fock would part the two spins further, or slide into another of the same symmetry. No solution's stability was tested, so one may be a saddle point, and too high. For each free atom, up to eight within 2 eV were run in every method. A d-block atom was also run from every high-spin filling of its s and d orbitals, and of their hybrids. Under about 100 eV, Hartree–Fock then made a like search of its own for the pair, and gives the lower of its two results. MP2 and CCSD(T) weren't run on that search's states. Since r²SCAN doesn't keep Tc's d⁵s², every method, with MP2 and CCSD(T), was also run under about 15 eV from the free atoms' Hartree–Fock orbitals, with Tc in that state and any spins opposed, and gives its lowest result. The turning point of a head-on collision with that energy in the centre-of-mass frame, by interpolating each method's energies. MP2 and CCSD(T) freeze the inner shells of heavy pairs. Hartree–Fock has no correlation, so it's also tallied apart. Pairs of noble gases missed our check against 26 curves of 14 pairs, which were fitted to the scattering of fast beams between 1954 and 1974, and mostly come from one review (Leonas, Sov. Phys. Usp. 15, 266 (1973)). At the middles of those curves, from 0.4 to 78 eV, r²SCAN's closest approach is off by a mean 5.4% (the mark was 5%, the signed mean is +3.7% and the worst 13%), CCSD(T)'s by 5.4% and the ZBL formula's by 9.7%. In its changes between pairs, of a mean 0.61 Å, r²SCAN is off by 21% (the mark was a third), with the right sign in 219 of the 222 over 0.1 Å. Other pairs are unchecked."}], "members": [{"member": "H", "r²SCAN": 0.519, "LDA": 0.517, "PBE0": 0.518, "ωB97M-V": 0.518, "Hartree–Fock": 0.521, "MP2": 0.518, "CCSD(T)": 0.518}, {"member": "He", "r²SCAN": 0.645, "LDA": 0.643, "PBE0": 0.645, "ωB97M-V": 0.645, "Hartree–Fock": 0.648, "MP2": 0.646, "CCSD(T)": 0.646}, {"member": "Li", "r²SCAN": 0.724, "LDA": 0.72, "PBE0": 0.724, "ωB97M-V": 0.724, "Hartree–Fock": 0.729, "MP2": 0.725, "CCSD(T)": 0.725}, {"member": "Be", "r²SCAN": 0.78, "LDA": 0.775, "PBE0": 0.78, "ωB97M-V": 0.781, "Hartree–Fock": 0.787, "MP2": 0.781, "CCSD(T)": 0.782}, {"member": "B", "r²SCAN": 0.802, "LDA": 0.797, "PBE0": 0.802, "ωB97M-V": 0.803, "Hartree–Fock": 0.81, "MP2": 0.803, "CCSD(T)": 0.804}, {"member": "C", "r²SCAN": 0.817, "LDA": 0.812, "PBE0": 0.817, "ωB97M-V": 0.818, "Hartree–Fock": 0.823, "MP2": 0.818, "CCSD(T)": 0.819}, {"member": "N", "r²SCAN": 0.831, "LDA": 0.826, "PBE0": 0.83, "ωB97M-V": 0.831, "Hartree–Fock": 0.837, "MP2": 0.831, "CCSD(T)": 0.832}, {"member": "O", "r²SCAN": 0.839, "LDA": 0.835, "PBE0": 0.839, "ωB97M-V": 0.84, "Hartree–Fock": 0.845, "MP2": 0.839, "CCSD(T)": 0.84}, {"member": "F", "r²SCAN": 0.86, "LDA": 0.856, "PBE0": 0.86, "ωB97M-V": 0.861, "Hartree–Fock": 0.864, "MP2": 0.86, "CCSD(T)": 0.861}, {"member": "Ne", "r²SCAN": 0.907, "LDA": 0.902, "PBE0": 0.906, "ωB97M-V": 0.908, "Hartree–Fock": 0.91, "MP2": 0.909, "CCSD(T)": 0.908}, {"member": "Na", "r²SCAN": 0.949, "LDA": 0.943, "PBE0": 0.948, "ωB97M-V": 0.95, "Hartree–Fock": 0.955, "MP2": 0.951, "CCSD(T)": 0.95}, {"member": "Mg", "r²SCAN": 0.994, "LDA": 0.988, "PBE0": 0.994, "ωB97M-V": 0.996, "Hartree–Fock": 1.001, "MP2": 0.996, "CCSD(T)": 0.996}, {"member": "Al", "r²SCAN": 1.017, "LDA": 1.012, "PBE0": 1.017, "ωB97M-V": 1.02, "Hartree–Fock": 1.026, "MP2": 1.02, "CCSD(T)": 1.021}, {"member": "Si", "r²SCAN": 1.029, "LDA": 1.023, "PBE0": 1.029, "ωB97M-V": 1.031, "Hartree–Fock": 1.041, "MP2": 1.031, "CCSD(T)": 1.032}, {"member": "P", "r²SCAN": 1.036, "LDA": 1.03, "PBE0": 1.036, "ωB97M-V": 1.037, "Hartree–Fock": 1.048, "MP2": 1.037, "CCSD(T)": 1.039}, {"member": "S", "r²SCAN": 1.041, "LDA": 1.035, "PBE0": 1.041, "ωB97M-V": 1.043, "Hartree–Fock": 1.053, "MP2": 1.044, "CCSD(T)": 1.046}, {"member": "Cl", "r²SCAN": 1.055, "LDA": 1.048, "PBE0": 1.055, "ωB97M-V": 1.057, "Hartree–Fock": 1.066, "MP2": 1.057, "CCSD(T)": 1.059}, {"member": "Ar", "r²SCAN": 1.081, "LDA": 1.073, "PBE0": 1.081, "ωB97M-V": 1.084, "Hartree–Fock": 1.093, "MP2": 1.083, "CCSD(T)": 1.086}, {"member": "K", "r²SCAN": 1.085, "LDA": 1.077, "PBE0": 1.086, "ωB97M-V": 1.089, "Hartree–Fock": 1.101, "MP2": 1.089, "CCSD(T)": 1.091}, {"member": "Ca", "r²SCAN": 1.076, "LDA": 1.07, "PBE0": 1.078, "ωB97M-V": 1.081, "Hartree–Fock": 1.094, "MP2": 1.081, "CCSD(T)": 1.084}, {"member": "Sc", "r²SCAN": 1.06, "LDA": 1.053, "PBE0": 1.061, "ωB97M-V": 1.064, "Hartree–Fock": 1.077, "MP2": 1.062, "CCSD(T)": 1.066}, {"member": "Ti", "r²SCAN": 1.046, "LDA": 1.038, "PBE0": 1.046, "ωB97M-V": 1.049, "Hartree–Fock": 1.063, "MP2": 1.044, "CCSD(T)": 1.05}, {"member": "V", "r²SCAN": 1.032, "LDA": 1.025, "PBE0": 1.032, "ωB97M-V": 1.034, "Hartree–Fock": 1.049, "MP2": 1.028, "CCSD(T)": 1.035}, {"member": "Cr", "r²SCAN": 1.02, "LDA": 1.013, "PBE0": 1.021, "ωB97M-V": 1.022, "Hartree–Fock": 1.038, "MP2": 1.015, "CCSD(T)": 1.022}, {"member": "Mn", "r²SCAN": 1.005, "LDA": 0.997, "PBE0": 1.006, "ωB97M-V": 1.007, "Hartree–Fock": 1.026, "MP2": 0.999, "CCSD(T)": 1.008}, {"member": "Fe", "r²SCAN": 0.996, "LDA": 0.989, "PBE0": 0.996, "ωB97M-V": 0.998, "Hartree–Fock": 1.012, "MP2": 0.993, "CCSD(T)": 0.998}, {"member": "Co", "r²SCAN": 0.995, "LDA": 0.989, "PBE0": 0.995, "ωB97M-V": 0.997, "Hartree–Fock": 1.008, "MP2": 0.991, "CCSD(T)": 0.996}, {"member": "Ni", "r²SCAN": 1.005, "LDA": 1.0, "PBE0": 1.005, "ωB97M-V": 1.007, "Hartree–Fock": 1.015, "MP2": 1.003, "CCSD(T)": 1.006}, {"member": "Cu", "r²SCAN": 1.026, "LDA": 1.023, "PBE0": 1.027, "ωB97M-V": 1.028, "Hartree–Fock": 1.031, "MP2": 1.028, "CCSD(T)": 1.027}, {"member": "Zn", "r²SCAN": 1.057, "LDA": 1.054, "PBE0": 1.058, "ωB97M-V": 1.06, "Hartree–Fock": 1.063, "MP2": 1.057, "CCSD(T)": 1.059}, {"member": "Ga", "r²SCAN": 1.078, "LDA": 1.073, "PBE0": 1.08, "ωB97M-V": 1.081, "Hartree–Fock": 1.089, "MP2": 1.078, "CCSD(T)": 1.081}, {"member": "Ge", "r²SCAN": 1.095, "LDA": 1.09, "PBE0": 1.096, "ωB97M-V": 1.098, "Hartree–Fock": 1.107, "MP2": 1.096, "CCSD(T)": 1.099}, {"member": "As", "r²SCAN": 1.113, "LDA": 1.106, "PBE0": 1.113, "ωB97M-V": 1.115, "Hartree–Fock": 1.125, "MP2": 1.114, "CCSD(T)": 1.117}, {"member": "Se", "r²SCAN": 1.127, "LDA": 1.121, "PBE0": 1.128, "ωB97M-V": 1.131, "Hartree–Fock": 1.14, "MP2": 1.129, "CCSD(T)": 1.132}, {"member": "Br", "r²SCAN": 1.15, "LDA": 1.143, "PBE0": 1.151, "ωB97M-V": 1.153, "Hartree–Fock": 1.162, "MP2": 1.152, "CCSD(T)": 1.154}, {"member": "Rb", "r²SCAN": 1.191, "LDA": 1.183, "PBE0": 1.191, "ωB97M-V": 1.194, "Hartree–Fock": 1.206, "MP2": 1.194, "CCSD(T)": 1.197}, {"member": "Sr", "r²SCAN": 1.188, "LDA": 1.181, "PBE0": 1.188, "ωB97M-V": 1.192, "Hartree–Fock": 1.205, "MP2": 1.191, "CCSD(T)": 1.195}, {"member": "Y", "r²SCAN": 1.175, "LDA": 1.168, "PBE0": 1.175, "ωB97M-V": 1.178, "Hartree–Fock": 1.19, "MP2": 1.177, "CCSD(T)": 1.181}, {"member": "Zr", "r²SCAN": 1.162, "LDA": 1.154, "PBE0": 1.161, "ωB97M-V": 1.164, "Hartree–Fock": 1.176, "MP2": 1.162, "CCSD(T)": 1.166}, {"member": "Nb", "r²SCAN": 1.149, "LDA": 1.141, "PBE0": 1.148, "ωB97M-V": 1.15, "Hartree–Fock": 1.164, "MP2": 1.147, "CCSD(T)": 1.152}, {"member": "Mo", "r²SCAN": 1.138, "LDA": 1.131, "PBE0": 1.138, "ωB97M-V": 1.139, "Hartree–Fock": 1.154, "MP2": 1.136, "CCSD(T)": 1.141}, {"member": "Tc", "r²SCAN": 1.121, "LDA": 1.114, "PBE0": 1.121, "ωB97M-V": 1.122, "Hartree–Fock": 1.136, "MP2": 1.119, "CCSD(T)": 1.124}, {"member": "Ru", "r²SCAN": 1.115, "LDA": 1.109, "PBE0": 1.115, "ωB97M-V": 1.116, "Hartree–Fock": 1.126, "MP2": 1.114, "CCSD(T)": 1.117}, {"member": "Rh", "r²SCAN": 1.117, "LDA": 1.111, "PBE0": 1.117, "ωB97M-V": 1.118, "Hartree–Fock": 1.126, "MP2": 1.115, "CCSD(T)": 1.118}, {"member": "Pd", "r²SCAN": 1.13, "LDA": 1.126, "PBE0": 1.131, "ωB97M-V": 1.133, "Hartree–Fock": 1.136, "MP2": 1.131, "CCSD(T)": 1.132}, {"member": "Ag", "r²SCAN": 1.153, "LDA": 1.148, "PBE0": 1.153, "ωB97M-V": 1.154, "Hartree–Fock": 1.159, "MP2": 1.152, "CCSD(T)": 1.154}, {"member": "Cd", "r²SCAN": 1.179, "LDA": 1.175, "PBE0": 1.18, "ωB97M-V": 1.181, "Hartree–Fock": 1.186, "MP2": 1.18, "CCSD(T)": 1.182}, {"member": "In", "r²SCAN": 1.198, "LDA": 1.192, "PBE0": 1.198, "ωB97M-V": 1.2, "Hartree–Fock": 1.207, "MP2": 1.198, "CCSD(T)": 1.201}, {"member": "Sn", "r²SCAN": 1.213, "LDA": 1.206, "PBE0": 1.213, "ωB97M-V": 1.215, "Hartree–Fock": 1.225, "MP2": 1.213, "CCSD(T)": 1.216}, {"member": "Sb", "r²SCAN": 1.229, "LDA": 1.22, "PBE0": 1.228, "ωB97M-V": 1.23, "Hartree–Fock": 1.242, "MP2": 1.229, "CCSD(T)": 1.232}, {"member": "Te", "r²SCAN": 1.241, "LDA": 1.233, "PBE0": 1.241, "ωB97M-V": 1.244, "Hartree–Fock": 1.254, "MP2": 1.242, "CCSD(T)": 1.245}, {"member": "I", "r²SCAN": 1.26, "LDA": 1.251, "PBE0": 1.259, "ωB97M-V": 1.263, "Hartree–Fock": 1.274, "MP2": 1.261, "CCSD(T)": 1.264}, {"member": "Xe", "r²SCAN": 1.285, "LDA": 1.275, "PBE0": 1.285, "ωB97M-V": 1.288, "Hartree–Fock": 1.3, "MP2": 1.287, "CCSD(T)": 1.29}, {"member": "Cs", "r²SCAN": 1.286, "LDA": 1.277, "PBE0": 1.286, "ωB97M-V": 1.29, "Hartree–Fock": 1.305, "MP2": 1.289, "CCSD(T)": 1.294}, {"member": "Ba", "r²SCAN": 1.273, "LDA": 1.265, "PBE0": 1.274, "ωB97M-V": 1.278, "Hartree–Fock": 1.295, "MP2": 1.28, "CCSD(T)": 1.284}, {"member": "La", "r²SCAN": 1.249, "LDA": 1.24, "PBE0": 1.25, "ωB97M-V": 1.253, "Hartree–Fock": 1.276, "MP2": 1.257, "CCSD(T)": 1.262}, {"member": "Lu", "r²SCAN": 1.174, "LDA": 1.168, "PBE0": 1.176, "ωB97M-V": 1.179, "Hartree–Fock": 1.19, "MP2": 1.169, "CCSD(T)": 1.178}, {"member": "Hf", "r²SCAN": 1.174, "LDA": 1.168, "PBE0": 1.176, "ωB97M-V": 1.179, "Hartree–Fock": 1.191, "MP2": 1.171, "CCSD(T)": 1.179}, {"member": "Ta", "r²SCAN": 1.171, "LDA": 1.165, "PBE0": 1.172, "ωB97M-V": 1.175, "Hartree–Fock": 1.187, "MP2": 1.168, "CCSD(T)": 1.175}, {"member": "W", "r²SCAN": 1.169, "LDA": 1.162, "PBE0": 1.169, "ωB97M-V": 1.171, "Hartree–Fock": 1.185, "MP2": 1.164, "CCSD(T)": 1.17}, {"member": "Re", "r²SCAN": 1.162, "LDA": 1.155, "PBE0": 1.163, "ωB97M-V": 1.165, "Hartree–Fock": 1.178, "MP2": 1.163, "CCSD(T)": 1.167}, {"member": "Os", "r²SCAN": 1.16, "LDA": 1.154, "PBE0": 1.16, "ωB97M-V": 1.162, "Hartree–Fock": 1.171, "MP2": 1.16, "CCSD(T)": 1.163}, {"member": "Ir", "r²SCAN": 1.164, "LDA": 1.158, "PBE0": 1.164, "ωB97M-V": 1.165, "Hartree–Fock": 1.174, "MP2": 1.163, "CCSD(T)": 1.166}, {"member": "Pt", "r²SCAN": 1.176, "LDA": 1.171, "PBE0": 1.176, "ωB97M-V": 1.178, "Hartree–Fock": 1.184, "MP2": 1.176, "CCSD(T)": 1.179}, {"member": "Au", "r²SCAN": 1.198, "LDA": 1.193, "PBE0": 1.198, "ωB97M-V": 1.2, "Hartree–Fock": 1.205, "MP2": 1.199, "CCSD(T)": 1.201}, {"member": "Hg", "r²SCAN": 1.227, "LDA": 1.222, "PBE0": 1.227, "ωB97M-V": 1.229, "Hartree–Fock": 1.233, "MP2": 1.229, "CCSD(T)": 1.231}, {"member": "Tl", "r²SCAN": 1.245, "LDA": 1.239, "PBE0": 1.245, "ωB97M-V": 1.247, "Hartree–Fock": 1.254, "MP2": 1.245, "CCSD(T)": 1.248}, {"member": "Pb", "r²SCAN": 1.261, "LDA": 1.254, "PBE0": 1.26, "ωB97M-V": 1.262, "Hartree–Fock": 1.272, "MP2": 1.261, "CCSD(T)": 1.264}, {"member": "Bi", "r²SCAN": 1.278, "LDA": 1.269, "PBE0": 1.276, "ωB97M-V": 1.279, "Hartree–Fock": 1.29, "MP2": 1.278, "CCSD(T)": 1.281}], "agreement": {"margin": 0.005, "all methods but Hartree–Fock": {"on_each_member's_sign": {"agree": 69, "disagree": 0}, "on_each_pair's_order": {"agree": 2273, "disagree": 0, "too_close_to_tell": 73}}, "all methods": {"on_each_member's_sign": {"agree": 69, "disagree": 0}, "on_each_pair's_order": {"agree": 2255, "disagree": 2, "too_close_to_tell": 89}}, "LDA against r²SCAN": {"on_each_member's_sign": {"agree": 69, "disagree": 0}, "on_each_pair's_order": {"agree": 2285, "disagree": 0, "too_close_to_tell": 61}, "mean_difference": -0.00622, "mean_absolute_difference_as_percent_of_the_mean_size": 0.6, "mean_absolute_difference_in_changes_between_members_as_percent_of_their_mean_size": 1.1}, "PBE0 against r²SCAN": {"on_each_member's_sign": {"agree": 69, "disagree": 0}, "on_each_pair's_order": {"agree": 2288, "disagree": 0, "too_close_to_tell": 58}, "mean_difference": 0.000174, "mean_absolute_difference_as_percent_of_the_mean_size": 0.0, "mean_absolute_difference_in_changes_between_members_as_percent_of_their_mean_size": 0.5}, "ωB97M-V against r²SCAN": {"on_each_member's_sign": {"agree": 69, "disagree": 0}, "on_each_pair's_order": {"agree": 2289, "disagree": 0, "too_close_to_tell": 57}, "mean_difference": 0.00219, "mean_absolute_difference_as_percent_of_the_mean_size": 0.2, "mean_absolute_difference_in_changes_between_members_as_percent_of_their_mean_size": 0.9}, "MP2 against r²SCAN": {"on_each_member's_sign": {"agree": 69, "disagree": 0}, "on_each_pair's_order": {"agree": 2275, "disagree": 0, "too_close_to_tell": 71}, "mean_difference": 0.000362, "mean_absolute_difference_as_percent_of_the_mean_size": 0.2, "mean_absolute_difference_in_changes_between_members_as_percent_of_their_mean_size": 1.7}, "CCSD(T) against r²SCAN": {"on_each_member's_sign": {"agree": 69, "disagree": 0}, "on_each_pair's_order": {"agree": 2282, "disagree": 0, "too_close_to_tell": 64}, "mean_difference": 0.00341, "mean_absolute_difference_as_percent_of_the_mean_size": 0.3, "mean_absolute_difference_in_changes_between_members_as_percent_of_their_mean_size": 1.4}, "Hartree–Fock against r²SCAN": {"on_each_member's_sign": {"agree": 69, "disagree": 0}, "on_each_pair's_order": {"agree": 2266, "disagree": 1, "too_close_to_tell": 79}, "mean_difference": 0.0117, "mean_absolute_difference_as_percent_of_the_mean_size": 1.1, "mean_absolute_difference_in_changes_between_members_as_percent_of_their_mean_size": 3.4}}}, {"quantity": "the closest approach at 100 eV less the ZBL formula's, in % of that", "methods_and_checks": [{"for": ["H", "He", "Li", "Be", "B", "C", "N", "O", "F", "Ne", "Na", "Mg", "Al", "Si", "P", "S", "Cl", "Ar", "K", "Ca", "Sc", "Ti", "V", "Cr", "Mn", "Fe", "Co", "Ni", "Cu", "Zn", "Ga", "Ge", "As", "Se", "Br", "Rb", "Sr", "Y", "Zr", "Nb", "Mo", "Ru", "Rh", "Pd", "Ag", "Cd", "In", "Sn", "Sb", "Te", "I", "Xe", "Cs", "Ba", "La", "Lu", "Hf", "Ta", "W", "Re", "Os", "Ir", "Pt", "Au", "Hg", "Tl", "Pb", "Bi"], "about": "All-electron calculations in PySCF, spin-unrestricted, with scalar relativity (spin-free X2C), Gaussian nuclei, density fitting and no spin–orbit coupling. The basis is Dyall's uncontracted all-electron triple-zeta one, to which we added even-tempered diffuse functions, and d and f functions in its gaps. It has no counterpoise correction. Of the functionals, r²SCAN is the main one, and only ωB97M-V has a term for dispersion. At each distance r²SCAN searched the spins and the numbers of filled σ, π, δ and φ orbitals, in the like double-zeta basis, with real orbitals and the symmetry C2v. It moved one electron at a time, tried the neighbouring distances' configurations and orbitals, and tried opposite spins on the two atoms. The other methods ranked up to twelve of its configurations within 2 eV of its lowest, in that basis. Its own lowest few and each of theirs were then run in the triple-zeta basis, where each method gives its lowest. They all start from r²SCAN's orbitals, so they can miss a state that it puts higher or lacks, as where Hartree–Fock would part the two spins further, or slide into another of the same symmetry. No solution's stability was tested, so one may be a saddle point, and too high. For each free atom, up to eight within 2 eV were run in every method. A d-block atom was also run from every high-spin filling of its s and d orbitals, and of their hybrids. Under about 100 eV, Hartree–Fock then made a like search of its own for the pair, and gives the lower of its two results. MP2 and CCSD(T) weren't run on that search's states. The turning point of a head-on collision with that energy in the centre-of-mass frame, by interpolating each method's energies. MP2 and CCSD(T) freeze the inner shells of heavy pairs. Hartree–Fock has no correlation, so it's also tallied apart. Pairs of noble gases missed our check against 26 curves of 14 pairs, which were fitted to the scattering of fast beams between 1954 and 1974, and mostly come from one review (Leonas, Sov. Phys. Usp. 15, 266 (1973)). At the middles of those curves, from 0.4 to 78 eV, r²SCAN's closest approach is off by a mean 5.4% (the mark was 5%, the signed mean is +3.7% and the worst 13%), CCSD(T)'s by 5.4% and the ZBL formula's by 9.7%. In its changes between pairs, of a mean 0.61 Å, r²SCAN is off by 21% (the mark was a third), with the right sign in 219 of the 222 over 0.1 Å. Other pairs are unchecked."}, {"for": ["Tc"], "about": "All-electron calculations in PySCF, spin-unrestricted, with scalar relativity (spin-free X2C), Gaussian nuclei, density fitting and no spin–orbit coupling. The basis is Dyall's uncontracted all-electron triple-zeta one, to which we added even-tempered diffuse functions, and d and f functions in its gaps. It has no counterpoise correction. Of the functionals, r²SCAN is the main one, and only ωB97M-V has a term for dispersion. At each distance r²SCAN searched the spins and the numbers of filled σ, π, δ and φ orbitals, in the like double-zeta basis, with real orbitals and the symmetry C2v. It moved one electron at a time, tried the neighbouring distances' configurations and orbitals, and tried opposite spins on the two atoms. The other methods ranked up to twelve of its configurations within 2 eV of its lowest, in that basis. Its own lowest few and each of theirs were then run in the triple-zeta basis, where each method gives its lowest. They all start from r²SCAN's orbitals, so they can miss a state that it puts higher or lacks, as where Hartree–Fock would part the two spins further, or slide into another of the same symmetry. No solution's stability was tested, so one may be a saddle point, and too high. For each free atom, up to eight within 2 eV were run in every method. A d-block atom was also run from every high-spin filling of its s and d orbitals, and of their hybrids. Under about 100 eV, Hartree–Fock then made a like search of its own for the pair, and gives the lower of its two results. MP2 and CCSD(T) weren't run on that search's states. Since r²SCAN doesn't keep Tc's d⁵s², every method, with MP2 and CCSD(T), was also run under about 15 eV from the free atoms' Hartree–Fock orbitals, with Tc in that state and any spins opposed, and gives its lowest result. The turning point of a head-on collision with that energy in the centre-of-mass frame, by interpolating each method's energies. MP2 and CCSD(T) freeze the inner shells of heavy pairs. Hartree–Fock has no correlation, so it's also tallied apart. Pairs of noble gases missed our check against 26 curves of 14 pairs, which were fitted to the scattering of fast beams between 1954 and 1974, and mostly come from one review (Leonas, Sov. Phys. Usp. 15, 266 (1973)). At the middles of those curves, from 0.4 to 78 eV, r²SCAN's closest approach is off by a mean 5.4% (the mark was 5%, the signed mean is +3.7% and the worst 13%), CCSD(T)'s by 5.4% and the ZBL formula's by 9.7%. In its changes between pairs, of a mean 0.61 Å, r²SCAN is off by 21% (the mark was a third), with the right sign in 219 of the 222 over 0.1 Å. Other pairs are unchecked."}], "members": [{"member": "H", "r²SCAN": -0.2, "LDA": -0.6, "PBE0": -0.3, "ωB97M-V": -0.4, "Hartree–Fock": 0.2, "MP2": -0.3, "CCSD(T)": -0.4}, {"member": "He", "r²SCAN": 0.5, "LDA": 0.2, "PBE0": 0.5, "ωB97M-V": 0.6, "Hartree–Fock": 1.0, "MP2": 0.7, "CCSD(T)": 0.7}, {"member": "Li", "r²SCAN": 1.2, "LDA": 0.6, "PBE0": 1.1, "ωB97M-V": 1.2, "Hartree–Fock": 1.9, "MP2": 1.3, "CCSD(T)": 1.3}, {"member": "Be", "r²SCAN": 1.4, "LDA": 0.7, "PBE0": 1.4, "ωB97M-V": 1.5, "Hartree–Fock": 2.3, "MP2": 1.5, "CCSD(T)": 1.7}, {"member": "B", "r²SCAN": -1.1, "LDA": -1.7, "PBE0": -1.1, "ωB97M-V": -1.0, "Hartree–Fock": -0.1, "MP2": -1.0, "CCSD(T)": -0.8}, {"member": "C", "r²SCAN": -3.2, "LDA": -3.8, "PBE0": -3.3, "ωB97M-V": -3.2, "Hartree–Fock": -2.5, "MP2": -3.2, "CCSD(T)": -3.1}, {"member": "N", "r²SCAN": -4.9, "LDA": -5.5, "PBE0": -5.0, "ωB97M-V": -4.9, "Hartree–Fock": -4.1, "MP2": -4.9, "CCSD(T)": -4.8}, {"member": "O", "r²SCAN": -6.5, "LDA": -7.0, "PBE0": -6.6, "ωB97M-V": -6.4, "Hartree–Fock": -6.0, "MP2": -6.5, "CCSD(T)": -6.4}, {"member": "F", "r²SCAN": -6.5, "LDA": -6.9, "PBE0": -6.5, "ωB97M-V": -6.4, "Hartree–Fock": -6.1, "MP2": -6.4, "CCSD(T)": -6.3}, {"member": "Ne", "r²SCAN": -3.4, "LDA": -3.9, "PBE0": -3.5, "ωB97M-V": -3.3, "Hartree–Fock": -3.1, "MP2": -3.2, "CCSD(T)": -3.3}, {"member": "Na", "r²SCAN": -0.7, "LDA": -1.4, "PBE0": -0.8, "ωB97M-V": -0.7, "Hartree–Fock": -0.1, "MP2": -0.6, "CCSD(T)": -0.6}, {"member": "Mg", "r²SCAN": 2.2, "LDA": 1.7, "PBE0": 2.3, "ωB97M-V": 2.5, "Hartree–Fock": 3.0, "MP2": 2.5, "CCSD(T)": 2.5}, {"member": "Al", "r²SCAN": 3.1, "LDA": 2.6, "PBE0": 3.2, "ωB97M-V": 3.4, "Hartree–Fock": 4.1, "MP2": 3.4, "CCSD(T)": 3.5}, {"member": "Si", "r²SCAN": 3.0, "LDA": 2.4, "PBE0": 3.0, "ωB97M-V": 3.2, "Hartree–Fock": 4.2, "MP2": 3.2, "CCSD(T)": 3.3}, {"member": "P", "r²SCAN": 2.5, "LDA": 1.8, "PBE0": 2.4, "ωB97M-V": 2.6, "Hartree–Fock": 3.6, "MP2": 2.6, "CCSD(T)": 2.8}, {"member": "S", "r²SCAN": 1.8, "LDA": 1.2, "PBE0": 1.8, "ωB97M-V": 2.0, "Hartree–Fock": 2.9, "MP2": 2.1, "CCSD(T)": 2.3}, {"member": "Cl", "r²SCAN": 2.1, "LDA": 1.4, "PBE0": 2.1, "ωB97M-V": 2.3, "Hartree–Fock": 3.2, "MP2": 2.3, "CCSD(T)": 2.5}, {"member": "Ar", "r²SCAN": 3.7, "LDA": 2.9, "PBE0": 3.6, "ωB97M-V": 3.9, "Hartree–Fock": 4.8, "MP2": 3.9, "CCSD(T)": 4.1}, {"member": "K", "r²SCAN": 3.1, "LDA": 2.4, "PBE0": 3.2, "ωB97M-V": 3.5, "Hartree–Fock": 4.6, "MP2": 3.5, "CCSD(T)": 3.7}, {"member": "Ca", "r²SCAN": 1.4, "LDA": 0.8, "PBE0": 1.6, "ωB97M-V": 1.9, "Hartree–Fock": 3.1, "MP2": 1.9, "CCSD(T)": 2.2}, {"member": "Sc", "r²SCAN": -0.9, "LDA": -1.5, "PBE0": -0.8, "ωB97M-V": -0.5, "Hartree–Fock": 0.7, "MP2": -0.7, "CCSD(T)": -0.3}, {"member": "Ti", "r²SCAN": -2.9, "LDA": -3.7, "PBE0": -2.9, "ωB97M-V": -2.6, "Hartree–Fock": -1.3, "MP2": -3.1, "CCSD(T)": -2.5}, {"member": "V", "r²SCAN": -4.9, "LDA": -5.5, "PBE0": -4.8, "ωB97M-V": -4.7, "Hartree–Fock": -3.3, "MP2": -5.2, "CCSD(T)": -4.6}, {"member": "Cr", "r²SCAN": -6.5, "LDA": -7.2, "PBE0": -6.5, "ωB97M-V": -6.4, "Hartree–Fock": -4.9, "MP2": -7.0, "CCSD(T)": -6.4}, {"member": "Mn", "r²SCAN": -8.5, "LDA": -9.2, "PBE0": -8.4, "ωB97M-V": -8.3, "Hartree–Fock": -6.6, "MP2": -9.0, "CCSD(T)": -8.2}, {"member": "Fe", "r²SCAN": -9.9, "LDA": -10.5, "PBE0": -9.8, "ωB97M-V": -9.7, "Hartree–Fock": -8.4, "MP2": -10.2, "CCSD(T)": -9.7}, {"member": "Co", "r²SCAN": -10.5, "LDA": -11.0, "PBE0": -10.4, "ωB97M-V": -10.3, "Hartree–Fock": -9.3, "MP2": -10.8, "CCSD(T)": -10.4}, {"member": "Ni", "r²SCAN": -10.0, "LDA": -10.5, "PBE0": -10.0, "ωB97M-V": -9.9, "Hartree–Fock": -9.2, "MP2": -10.2, "CCSD(T)": -10.0}, {"member": "Cu", "r²SCAN": -8.6, "LDA": -8.9, "PBE0": -8.5, "ωB97M-V": -8.4, "Hartree–Fock": -8.2, "MP2": -8.5, "CCSD(T)": -8.5}, {"member": "Zn", "r²SCAN": -6.3, "LDA": -6.6, "PBE0": -6.2, "ωB97M-V": -6.1, "Hartree–Fock": -5.8, "MP2": -6.3, "CCSD(T)": -6.1}, {"member": "Ga", "r²SCAN": -4.9, "LDA": -5.3, "PBE0": -4.8, "ωB97M-V": -4.7, "Hartree–Fock": -3.9, "MP2": -4.9, "CCSD(T)": -4.7}, {"member": "Ge", "r²SCAN": -3.8, "LDA": -4.3, "PBE0": -3.7, "ωB97M-V": -3.6, "Hartree–Fock": -2.8, "MP2": -3.8, "CCSD(T)": -3.5}, {"member": "As", "r²SCAN": -2.7, "LDA": -3.3, "PBE0": -2.7, "ωB97M-V": -2.5, "Hartree–Fock": -1.6, "MP2": -2.6, "CCSD(T)": -2.4}, {"member": "Se", "r²SCAN": -1.8, "LDA": -2.4, "PBE0": -1.8, "ωB97M-V": -1.5, "Hartree–Fock": -0.8, "MP2": -1.7, "CCSD(T)": -1.5}, {"member": "Br", "r²SCAN": -0.2, "LDA": -0.9, "PBE0": -0.2, "ωB97M-V": 0.0, "Hartree–Fock": 0.8, "MP2": -0.1, "CCSD(T)": 0.1}, {"member": "Rb", "r²SCAN": 2.5, "LDA": 1.8, "PBE0": 2.5, "ωB97M-V": 2.8, "Hartree–Fock": 3.8, "MP2": 2.8, "CCSD(T)": 3.0}, {"member": "Sr", "r²SCAN": 1.9, "LDA": 1.2, "PBE0": 1.9, "ωB97M-V": 2.2, "Hartree–Fock": 3.4, "MP2": 2.2, "CCSD(T)": 2.5}, {"member": "Y", "r²SCAN": 0.5, "LDA": -0.2, "PBE0": 0.4, "ωB97M-V": 0.7, "Hartree–Fock": 1.7, "MP2": 0.6, "CCSD(T)": 1.0}, {"member": "Zr", "r²SCAN": -1.1, "LDA": -1.7, "PBE0": -1.1, "ωB97M-V": -0.9, "Hartree–Fock": 0.2, "MP2": -1.0, "CCSD(T)": -0.7}, {"member": "Nb", "r²SCAN": -2.4, "LDA": -3.1, "PBE0": -2.5, "ωB97M-V": -2.3, "Hartree–Fock": -1.1, "MP2": -2.6, "CCSD(T)": -2.2}, {"member": "Mo", "r²SCAN": -3.7, "LDA": -4.3, "PBE0": -3.7, "ωB97M-V": -3.6, "Hartree–Fock": -2.4, "MP2": -3.8, "CCSD(T)": -3.5}, {"member": "Tc", "r²SCAN": -5.4, "LDA": -6.0, "PBE0": -5.4, "ωB97M-V": -5.3, "Hartree–Fock": -4.1, "MP2": -5.6, "CCSD(T)": -5.1}, {"member": "Ru", "r²SCAN": -6.2, "LDA": -6.7, "PBE0": -6.2, "ωB97M-V": -6.1, "Hartree–Fock": -5.2, "MP2": -6.3, "CCSD(T)": -6.0}, {"member": "Rh", "r²SCAN": -6.3, "LDA": -6.8, "PBE0": -6.3, "ωB97M-V": -6.2, "Hartree–Fock": -5.5, "MP2": -6.5, "CCSD(T)": -6.2}, {"member": "Pd", "r²SCAN": -5.4, "LDA": -5.8, "PBE0": -5.4, "ωB97M-V": -5.2, "Hartree–Fock": -4.9, "MP2": -5.4, "CCSD(T)": -5.3}, {"member": "Ag", "r²SCAN": -3.8, "LDA": -4.2, "PBE0": -3.8, "ωB97M-V": -3.7, "Hartree–Fock": -3.3, "MP2": -3.9, "CCSD(T)": -3.7}, {"member": "Cd", "r²SCAN": -1.9, "LDA": -2.3, "PBE0": -1.9, "ωB97M-V": -1.7, "Hartree–Fock": -1.3, "MP2": -1.8, "CCSD(T)": -1.6}, {"member": "In", "r²SCAN": -0.5, "LDA": -1.0, "PBE0": -0.5, "ωB97M-V": -0.4, "Hartree–Fock": 0.2, "MP2": -0.5, "CCSD(T)": -0.3}, {"member": "Sn", "r²SCAN": 0.5, "LDA": -0.1, "PBE0": 0.4, "ωB97M-V": 0.6, "Hartree–Fock": 1.4, "MP2": 0.4, "CCSD(T)": 0.7}, {"member": "Sb", "r²SCAN": 1.5, "LDA": 0.8, "PBE0": 1.4, "ωB97M-V": 1.6, "Hartree–Fock": 2.5, "MP2": 1.5, "CCSD(T)": 1.8}, {"member": "Te", "r²SCAN": 2.3, "LDA": 1.6, "PBE0": 2.2, "ωB97M-V": 2.5, "Hartree–Fock": 3.3, "MP2": 2.3, "CCSD(T)": 2.6}, {"member": "I", "r²SCAN": 3.6, "LDA": 2.8, "PBE0": 3.5, "ωB97M-V": 3.8, "Hartree–Fock": 4.7, "MP2": 3.7, "CCSD(T)": 3.9}, {"member": "Xe", "r²SCAN": 5.4, "LDA": 4.6, "PBE0": 5.4, "ωB97M-V": 5.6, "Hartree–Fock": 6.6, "MP2": 5.5, "CCSD(T)": 5.8}, {"member": "Cs", "r²SCAN": 5.2, "LDA": 4.5, "PBE0": 5.3, "ωB97M-V": 5.5, "Hartree–Fock": 6.8, "MP2": 5.5, "CCSD(T)": 5.8}, {"member": "Ba", "r²SCAN": 3.9, "LDA": 3.3, "PBE0": 4.1, "ωB97M-V": 4.4, "Hartree–Fock": 5.7, "MP2": 4.5, "CCSD(T)": 4.8}, {"member": "La", "r²SCAN": 1.8, "LDA": 1.0, "PBE0": 1.9, "ωB97M-V": 2.1, "Hartree–Fock": 3.9, "MP2": 2.4, "CCSD(T)": 2.8}, {"member": "Lu", "r²SCAN": -6.8, "LDA": -7.2, "PBE0": -6.6, "ωB97M-V": -6.4, "Hartree–Fock": -5.4, "MP2": -7.2, "CCSD(T)": -6.4}, {"member": "Hf", "r²SCAN": -6.9, "LDA": -7.3, "PBE0": -6.7, "ωB97M-V": -6.5, "Hartree–Fock": -5.6, "MP2": -7.1, "CCSD(T)": -6.5}, {"member": "Ta", "r²SCAN": -7.2, "LDA": -7.7, "PBE0": -7.1, "ωB97M-V": -6.9, "Hartree–Fock": -6.0, "MP2": -7.5, "CCSD(T)": -7.0}, {"member": "W", "r²SCAN": -7.5, "LDA": -8.1, "PBE0": -7.5, "ωB97M-V": -7.4, "Hartree–Fock": -6.3, "MP2": -8.0, "CCSD(T)": -7.5}, {"member": "Re", "r²SCAN": -8.2, "LDA": -8.8, "PBE0": -8.2, "ωB97M-V": -8.0, "Hartree–Fock": -7.0, "MP2": -8.2, "CCSD(T)": -7.8}, {"member": "Os", "r²SCAN": -8.6, "LDA": -9.0, "PBE0": -8.6, "ωB97M-V": -8.4, "Hartree–Fock": -7.7, "MP2": -8.6, "CCSD(T)": -8.3}, {"member": "Ir", "r²SCAN": -8.4, "LDA": -8.8, "PBE0": -8.4, "ωB97M-V": -8.3, "Hartree–Fock": -7.6, "MP2": -8.5, "CCSD(T)": -8.2}, {"member": "Pt", "r²SCAN": -7.5, "LDA": -7.9, "PBE0": -7.5, "ωB97M-V": -7.4, "Hartree–Fock": -6.9, "MP2": -7.5, "CCSD(T)": -7.3}, {"member": "Au", "r²SCAN": -5.9, "LDA": -6.3, "PBE0": -5.9, "ωB97M-V": -5.8, "Hartree–Fock": -5.4, "MP2": -5.9, "CCSD(T)": -5.7}, {"member": "Hg", "r²SCAN": -3.8, "LDA": -4.2, "PBE0": -3.8, "ωB97M-V": -3.7, "Hartree–Fock": -3.3, "MP2": -3.7, "CCSD(T)": -3.5}, {"member": "Tl", "r²SCAN": -2.5, "LDA": -3.0, "PBE0": -2.5, "ωB97M-V": -2.4, "Hartree–Fock": -1.8, "MP2": -2.5, "CCSD(T)": -2.3}, {"member": "Pb", "r²SCAN": -1.4, "LDA": -2.0, "PBE0": -1.5, "ωB97M-V": -1.3, "Hartree–Fock": -0.5, "MP2": -1.4, "CCSD(T)": -1.2}, {"member": "Bi", "r²SCAN": -0.2, "LDA": -0.9, "PBE0": -0.3, "ωB97M-V": -0.1, "Hartree–Fock": 0.8, "MP2": -0.2, "CCSD(T)": 0.1}], "agreement": {"margin": 0.5, "all methods but Hartree–Fock": {"on_each_member's_sign": {"agree": 61, "disagree": 0, "too_close_to_tell": 8}, "on_each_pair's_order": {"agree": 2144, "disagree": 0, "too_close_to_tell": 202}}, "all methods": {"on_each_member's_sign": {"agree": 57, "disagree": 3, "too_close_to_tell": 9}, "on_each_pair's_order": {"agree": 2111, "disagree": 7, "too_close_to_tell": 228}}, "LDA against r²SCAN": {"on_each_member's_sign": {"agree": 62, "disagree": 0, "too_close_to_tell": 7}, "on_each_pair's_order": {"agree": 2176, "disagree": 0, "too_close_to_tell": 170}, "mean_difference": -0.57, "mean_absolute_difference_as_percent_of_the_mean_size": 14.3, "mean_absolute_difference_in_changes_between_members_as_percent_of_their_mean_size": 3.0}, "PBE0 against r²SCAN": {"on_each_member's_sign": {"agree": 62, "disagree": 0, "too_close_to_tell": 7}, "on_each_pair's_order": {"agree": 2178, "disagree": 0, "too_close_to_tell": 168}, "mean_difference": 0.0087, "mean_absolute_difference_as_percent_of_the_mean_size": 1.5, "mean_absolute_difference_in_changes_between_members_as_percent_of_their_mean_size": 1.8}, "ωB97M-V against r²SCAN": {"on_each_member's_sign": {"agree": 61, "disagree": 0, "too_close_to_tell": 8}, "on_each_pair's_order": {"agree": 2172, "disagree": 0, "too_close_to_tell": 174}, "mean_difference": 0.178, "mean_absolute_difference_as_percent_of_the_mean_size": 4.6, "mean_absolute_difference_in_changes_between_members_as_percent_of_their_mean_size": 2.6}, "MP2 against r²SCAN": {"on_each_member's_sign": {"agree": 62, "disagree": 0, "too_close_to_tell": 7}, "on_each_pair's_order": {"agree": 2171, "disagree": 0, "too_close_to_tell": 175}, "mean_difference": 0.0261, "mean_absolute_difference_as_percent_of_the_mean_size": 4.2, "mean_absolute_difference_in_changes_between_members_as_percent_of_their_mean_size": 5.1}, "CCSD(T) against r²SCAN": {"on_each_member's_sign": {"agree": 61, "disagree": 0, "too_close_to_tell": 8}, "on_each_pair's_order": {"agree": 2167, "disagree": 0, "too_close_to_tell": 179}, "mean_difference": 0.291, "mean_absolute_difference_as_percent_of_the_mean_size": 7.4, "mean_absolute_difference_in_changes_between_members_as_percent_of_their_mean_size": 4.2}, "Hartree–Fock against r²SCAN": {"on_each_member's_sign": {"agree": 57, "disagree": 1, "too_close_to_tell": 11}, "on_each_pair's_order": {"agree": 2134, "disagree": 0, "too_close_to_tell": 212}, "mean_difference": 1.03, "mean_absolute_difference_as_percent_of_the_mean_size": 25.9, "mean_absolute_difference_in_changes_between_members_as_percent_of_their_mean_size": 9.3}}}, {"quantity": "the closest approach at 1000 eV, in Å", "methods_and_checks": [{"for": ["H", "He", "Li", "Be", "B", "C", "N", "O", "F", "Ne", "Na", "Mg", "Al", "Si", "P", "S", "Cl", "Ar", "K", "Ca", "Sc", "Ti", "V", "Cr", "Mn", "Fe", "Co", "Ni", "Cu", "Zn", "Ga", "Ge", "As", "Se", "Br", "Rb", "Sr", "Y", "Zr", "Nb", "Mo", "Ru", "Rh", "Pd", "Ag", "Cd", "In", "Sn", "Sb", "Te", "I", "Xe", "Cs", "Ba", "La", "Lu", "Hf", "Ta", "W", "Re", "Os", "Ir", "Pt", "Au", "Hg", "Tl", "Pb", "Bi"], "about": "All-electron calculations in PySCF, spin-unrestricted, with scalar relativity (spin-free X2C), Gaussian nuclei, density fitting and no spin–orbit coupling. The basis is Dyall's uncontracted all-electron triple-zeta one, to which we added even-tempered diffuse functions, and d and f functions in its gaps. It has no counterpoise correction. Of the functionals, r²SCAN is the main one, and only ωB97M-V has a term for dispersion. At each distance r²SCAN searched the spins and the numbers of filled σ, π, δ and φ orbitals, in the like double-zeta basis, with real orbitals and the symmetry C2v. It moved one electron at a time, tried the neighbouring distances' configurations and orbitals, and tried opposite spins on the two atoms. The other methods ranked up to twelve of its configurations within 2 eV of its lowest, in that basis. Its own lowest few and each of theirs were then run in the triple-zeta basis, where each method gives its lowest. They all start from r²SCAN's orbitals, so they can miss a state that it puts higher or lacks, as where Hartree–Fock would part the two spins further, or slide into another of the same symmetry. No solution's stability was tested, so one may be a saddle point, and too high. For each free atom, up to eight within 2 eV were run in every method. A d-block atom was also run from every high-spin filling of its s and d orbitals, and of their hybrids. Under about 100 eV, Hartree–Fock then made a like search of its own for the pair, and gives the lower of its two results. MP2 and CCSD(T) weren't run on that search's states. The turning point of a head-on collision with that energy in the centre-of-mass frame, by interpolating each method's energies. MP2 and CCSD(T) freeze the inner shells of heavy pairs. Hartree–Fock has no correlation, so it's also tallied apart. Pairs of noble gases missed our check against 26 curves of 14 pairs, which were fitted to the scattering of fast beams between 1954 and 1974, and mostly come from one review (Leonas, Sov. Phys. Usp. 15, 266 (1973)). At the middles of those curves, from 0.4 to 78 eV, r²SCAN's closest approach is off by a mean 5.4% (the mark was 5%, the signed mean is +3.7% and the worst 13%), CCSD(T)'s by 5.4% and the ZBL formula's by 9.7%. In its changes between pairs, of a mean 0.61 Å, r²SCAN is off by 21% (the mark was a third), with the right sign in 219 of the 222 over 0.1 Å. Other pairs are unchecked."}, {"for": ["Tc"], "about": "All-electron calculations in PySCF, spin-unrestricted, with scalar relativity (spin-free X2C), Gaussian nuclei, density fitting and no spin–orbit coupling. The basis is Dyall's uncontracted all-electron triple-zeta one, to which we added even-tempered diffuse functions, and d and f functions in its gaps. It has no counterpoise correction. Of the functionals, r²SCAN is the main one, and only ωB97M-V has a term for dispersion. At each distance r²SCAN searched the spins and the numbers of filled σ, π, δ and φ orbitals, in the like double-zeta basis, with real orbitals and the symmetry C2v. It moved one electron at a time, tried the neighbouring distances' configurations and orbitals, and tried opposite spins on the two atoms. The other methods ranked up to twelve of its configurations within 2 eV of its lowest, in that basis. Its own lowest few and each of theirs were then run in the triple-zeta basis, where each method gives its lowest. They all start from r²SCAN's orbitals, so they can miss a state that it puts higher or lacks, as where Hartree–Fock would part the two spins further, or slide into another of the same symmetry. No solution's stability was tested, so one may be a saddle point, and too high. For each free atom, up to eight within 2 eV were run in every method. A d-block atom was also run from every high-spin filling of its s and d orbitals, and of their hybrids. Under about 100 eV, Hartree–Fock then made a like search of its own for the pair, and gives the lower of its two results. MP2 and CCSD(T) weren't run on that search's states. Since r²SCAN doesn't keep Tc's d⁵s², every method, with MP2 and CCSD(T), was also run under about 15 eV from the free atoms' Hartree–Fock orbitals, with Tc in that state and any spins opposed, and gives its lowest result. The turning point of a head-on collision with that energy in the centre-of-mass frame, by interpolating each method's energies. MP2 and CCSD(T) freeze the inner shells of heavy pairs. Hartree–Fock has no correlation, so it's also tallied apart. Pairs of noble gases missed our check against 26 curves of 14 pairs, which were fitted to the scattering of fast beams between 1954 and 1974, and mostly come from one review (Leonas, Sov. Phys. Usp. 15, 266 (1973)). At the middles of those curves, from 0.4 to 78 eV, r²SCAN's closest approach is off by a mean 5.4% (the mark was 5%, the signed mean is +3.7% and the worst 13%), CCSD(T)'s by 5.4% and the ZBL formula's by 9.7%. In its changes between pairs, of a mean 0.61 Å, r²SCAN is off by 21% (the mark was a third), with the right sign in 219 of the 222 over 0.1 Å. Other pairs are unchecked."}], "members": [{"member": "H", "r²SCAN": 0.179, "LDA": 0.179, "PBE0": 0.179, "ωB97M-V": 0.179, "Hartree–Fock": 0.179, "MP2": 0.179, "CCSD(T)": 0.179}, {"member": "He", "r²SCAN": 0.252, "LDA": 0.252, "PBE0": 0.252, "ωB97M-V": 0.253, "Hartree–Fock": 0.253, "MP2": 0.253, "CCSD(T)": 0.253}, {"member": "Li", "r²SCAN": 0.307, "LDA": 0.306, "PBE0": 0.307, "ωB97M-V": 0.307, "Hartree–Fock": 0.307, "MP2": 0.307, "CCSD(T)": 0.307}, {"member": "Be", "r²SCAN": 0.347, "LDA": 0.346, "PBE0": 0.347, "ωB97M-V": 0.347, "Hartree–Fock": 0.348, "MP2": 0.347, "CCSD(T)": 0.347}, {"member": "B", "r²SCAN": 0.374, "LDA": 0.373, "PBE0": 0.374, "ωB97M-V": 0.374, "Hartree–Fock": 0.375, "MP2": 0.374, "CCSD(T)": 0.374}, {"member": "C", "r²SCAN": 0.395, "LDA": 0.394, "PBE0": 0.395, "ωB97M-V": 0.395, "Hartree–Fock": 0.396, "MP2": 0.395, "CCSD(T)": 0.395}, {"member": "N", "r²SCAN": 0.414, "LDA": 0.413, "PBE0": 0.413, "ωB97M-V": 0.414, "Hartree–Fock": 0.414, "MP2": 0.414, "CCSD(T)": 0.414}, {"member": "O", "r²SCAN": 0.43, "LDA": 0.429, "PBE0": 0.43, "ωB97M-V": 0.43, "Hartree–Fock": 0.431, "MP2": 0.43, "CCSD(T)": 0.43}, {"member": "F", "r²SCAN": 0.447, "LDA": 0.446, "PBE0": 0.447, "ωB97M-V": 0.447, "Hartree–Fock": 0.447, "MP2": 0.447, "CCSD(T)": 0.447}, {"member": "Ne", "r²SCAN": 0.464, "LDA": 0.463, "PBE0": 0.464, "ωB97M-V": 0.465, "Hartree–Fock": 0.465, "MP2": 0.465, "CCSD(T)": 0.465}, {"member": "Na", "r²SCAN": 0.481, "LDA": 0.479, "PBE0": 0.481, "ωB97M-V": 0.481, "Hartree–Fock": 0.482, "MP2": 0.481, "CCSD(T)": 0.481}, {"member": "Mg", "r²SCAN": 0.495, "LDA": 0.494, "PBE0": 0.495, "ωB97M-V": 0.496, "Hartree–Fock": 0.497, "MP2": 0.496, "CCSD(T)": 0.496}, {"member": "Al", "r²SCAN": 0.507, "LDA": 0.506, "PBE0": 0.507, "ωB97M-V": 0.507, "Hartree–Fock": 0.508, "MP2": 0.507, "CCSD(T)": 0.507}, {"member": "Si", "r²SCAN": 0.516, "LDA": 0.515, "PBE0": 0.516, "ωB97M-V": 0.516, "Hartree–Fock": 0.517, "MP2": 0.516, "CCSD(T)": 0.516}, {"member": "P", "r²SCAN": 0.524, "LDA": 0.523, "PBE0": 0.524, "ωB97M-V": 0.524, "Hartree–Fock": 0.525, "MP2": 0.524, "CCSD(T)": 0.524}, {"member": "S", "r²SCAN": 0.531, "LDA": 0.53, "PBE0": 0.531, "ωB97M-V": 0.531, "Hartree–Fock": 0.532, "MP2": 0.531, "CCSD(T)": 0.531}, {"member": "Cl", "r²SCAN": 0.538, "LDA": 0.537, "PBE0": 0.538, "ωB97M-V": 0.538, "Hartree–Fock": 0.539, "MP2": 0.538, "CCSD(T)": 0.538}, {"member": "Ar", "r²SCAN": 0.546, "LDA": 0.545, "PBE0": 0.546, "ωB97M-V": 0.546, "Hartree–Fock": 0.547, "MP2": 0.547, "CCSD(T)": 0.547}, {"member": "K", "r²SCAN": 0.553, "LDA": 0.552, "PBE0": 0.553, "ωB97M-V": 0.554, "Hartree–Fock": 0.555, "MP2": 0.554, "CCSD(T)": 0.554}, {"member": "Ca", "r²SCAN": 0.56, "LDA": 0.558, "PBE0": 0.56, "ωB97M-V": 0.56, "Hartree–Fock": 0.561, "MP2": 0.56, "CCSD(T)": 0.56}, {"member": "Sc", "r²SCAN": 0.565, "LDA": 0.564, "PBE0": 0.565, "ωB97M-V": 0.565, "Hartree–Fock": 0.567, "MP2": 0.565, "CCSD(T)": 0.566}, {"member": "Ti", "r²SCAN": 0.57, "LDA": 0.568, "PBE0": 0.57, "ωB97M-V": 0.57, "Hartree–Fock": 0.571, "MP2": 0.57, "CCSD(T)": 0.57}, {"member": "V", "r²SCAN": 0.574, "LDA": 0.572, "PBE0": 0.574, "ωB97M-V": 0.574, "Hartree–Fock": 0.575, "MP2": 0.574, "CCSD(T)": 0.574}, {"member": "Cr", "r²SCAN": 0.578, "LDA": 0.577, "PBE0": 0.578, "ωB97M-V": 0.578, "Hartree–Fock": 0.579, "MP2": 0.578, "CCSD(T)": 0.578}, {"member": "Mn", "r²SCAN": 0.582, "LDA": 0.581, "PBE0": 0.582, "ωB97M-V": 0.582, "Hartree–Fock": 0.584, "MP2": 0.582, "CCSD(T)": 0.582}, {"member": "Fe", "r²SCAN": 0.586, "LDA": 0.585, "PBE0": 0.586, "ωB97M-V": 0.586, "Hartree–Fock": 0.587}, {"member": "Co", "r²SCAN": 0.591, "LDA": 0.59, "PBE0": 0.591, "ωB97M-V": 0.591, "Hartree–Fock": 0.592, "MP2": 0.592, "CCSD(T)": 0.592}, {"member": "Ni", "r²SCAN": 0.596, "LDA": 0.595, "PBE0": 0.596, "ωB97M-V": 0.597, "Hartree–Fock": 0.597, "MP2": 0.597, "CCSD(T)": 0.597}, {"member": "Cu", "r²SCAN": 0.602, "LDA": 0.601, "PBE0": 0.602, "ωB97M-V": 0.602, "Hartree–Fock": 0.603, "MP2": 0.603, "CCSD(T)": 0.603}, {"member": "Zn", "r²SCAN": 0.607, "LDA": 0.606, "PBE0": 0.607, "ωB97M-V": 0.607, "Hartree–Fock": 0.608, "MP2": 0.607, "CCSD(T)": 0.607}, {"member": "Ga", "r²SCAN": 0.61, "LDA": 0.609, "PBE0": 0.61, "ωB97M-V": 0.611, "Hartree–Fock": 0.611, "MP2": 0.611, "CCSD(T)": 0.611}, {"member": "Ge", "r²SCAN": 0.614, "LDA": 0.613, "PBE0": 0.614, "ωB97M-V": 0.614, "Hartree–Fock": 0.615, "MP2": 0.614, "CCSD(T)": 0.614}, {"member": "As", "r²SCAN": 0.618, "LDA": 0.617, "PBE0": 0.618, "ωB97M-V": 0.618, "Hartree–Fock": 0.619, "MP2": 0.618, "CCSD(T)": 0.618}, {"member": "Se", "r²SCAN": 0.621, "LDA": 0.62, "PBE0": 0.621, "ωB97M-V": 0.622, "Hartree–Fock": 0.622, "MP2": 0.622, "CCSD(T)": 0.622}, {"member": "Br", "r²SCAN": 0.626, "LDA": 0.624, "PBE0": 0.625, "ωB97M-V": 0.626, "Hartree–Fock": 0.627, "MP2": 0.626, "CCSD(T)": 0.626}, {"member": "Rb", "r²SCAN": 0.636, "LDA": 0.634, "PBE0": 0.635, "ωB97M-V": 0.636, "Hartree–Fock": 0.637, "MP2": 0.636, "CCSD(T)": 0.636}, {"member": "Sr", "r²SCAN": 0.64, "LDA": 0.639, "PBE0": 0.64, "ωB97M-V": 0.64, "Hartree–Fock": 0.641, "MP2": 0.641, "CCSD(T)": 0.641}, {"member": "Y", "r²SCAN": 0.644, "LDA": 0.643, "PBE0": 0.644, "ωB97M-V": 0.644, "Hartree–Fock": 0.645, "MP2": 0.644, "CCSD(T)": 0.644}, {"member": "Zr", "r²SCAN": 0.648, "LDA": 0.646, "PBE0": 0.648, "ωB97M-V": 0.648, "Hartree–Fock": 0.649, "MP2": 0.648, "CCSD(T)": 0.648}, {"member": "Nb", "r²SCAN": 0.652, "LDA": 0.65, "PBE0": 0.652, "ωB97M-V": 0.652, "Hartree–Fock": 0.653, "MP2": 0.652, "CCSD(T)": 0.652}, {"member": "Mo", "r²SCAN": 0.656, "LDA": 0.655, "PBE0": 0.656, "ωB97M-V": 0.656, "Hartree–Fock": 0.658, "MP2": 0.656, "CCSD(T)": 0.657}, {"member": "Tc", "r²SCAN": 0.661, "LDA": 0.659, "PBE0": 0.66, "ωB97M-V": 0.661, "Hartree–Fock": 0.662, "MP2": 0.661, "CCSD(T)": 0.661}, {"member": "Ru", "r²SCAN": 0.665, "LDA": 0.664, "PBE0": 0.665, "ωB97M-V": 0.665, "Hartree–Fock": 0.667, "MP2": 0.665, "CCSD(T)": 0.666}, {"member": "Rh", "r²SCAN": 0.67, "LDA": 0.669, "PBE0": 0.67, "ωB97M-V": 0.67, "Hartree–Fock": 0.672, "MP2": 0.671, "CCSD(T)": 0.671}, {"member": "Pd", "r²SCAN": 0.676, "LDA": 0.675, "PBE0": 0.676, "ωB97M-V": 0.676, "Hartree–Fock": 0.677, "MP2": 0.676, "CCSD(T)": 0.676}, {"member": "Ag", "r²SCAN": 0.682, "LDA": 0.68, "PBE0": 0.682, "ωB97M-V": 0.682, "Hartree–Fock": 0.683, "MP2": 0.682, "CCSD(T)": 0.682}, {"member": "Cd", "r²SCAN": 0.687, "LDA": 0.686, "PBE0": 0.687, "ωB97M-V": 0.688, "Hartree–Fock": 0.689, "MP2": 0.688, "CCSD(T)": 0.688}, {"member": "In", "r²SCAN": 0.692, "LDA": 0.69, "PBE0": 0.692, "ωB97M-V": 0.692, "Hartree–Fock": 0.693, "MP2": 0.692, "CCSD(T)": 0.692}, {"member": "Sn", "r²SCAN": 0.696, "LDA": 0.694, "PBE0": 0.696, "ωB97M-V": 0.696, "Hartree–Fock": 0.697, "MP2": 0.696, "CCSD(T)": 0.696}, {"member": "Sb", "r²SCAN": 0.699, "LDA": 0.698, "PBE0": 0.699, "ωB97M-V": 0.699, "Hartree–Fock": 0.701, "MP2": 0.7, "CCSD(T)": 0.7}, {"member": "Te", "r²SCAN": 0.702, "LDA": 0.7, "PBE0": 0.702, "ωB97M-V": 0.702, "Hartree–Fock": 0.704, "MP2": 0.702, "CCSD(T)": 0.703}, {"member": "I", "r²SCAN": 0.704, "LDA": 0.702, "PBE0": 0.704, "ωB97M-V": 0.704, "Hartree–Fock": 0.707, "MP2": 0.705, "CCSD(T)": 0.705}, {"member": "Xe", "r²SCAN": 0.707, "LDA": 0.705, "PBE0": 0.706, "ωB97M-V": 0.707, "Hartree–Fock": 0.709, "MP2": 0.707, "CCSD(T)": 0.708}, {"member": "Cs", "r²SCAN": 0.707, "LDA": 0.705, "PBE0": 0.707, "ωB97M-V": 0.707, "Hartree–Fock": 0.71, "MP2": 0.708, "CCSD(T)": 0.708}, {"member": "Ba", "r²SCAN": 0.706, "LDA": 0.705, "PBE0": 0.706, "ωB97M-V": 0.707, "Hartree–Fock": 0.71, "MP2": 0.708, "CCSD(T)": 0.708}, {"member": "La", "r²SCAN": 0.704, "LDA": 0.703, "PBE0": 0.704, "ωB97M-V": 0.705, "Hartree–Fock": 0.708, "MP2": 0.706, "CCSD(T)": 0.707}, {"member": "Lu", "r²SCAN": 0.69, "LDA": 0.689, "PBE0": 0.69, "ωB97M-V": 0.69, "Hartree–Fock": 0.69, "MP2": 0.689, "CCSD(T)": 0.69}, {"member": "Hf", "r²SCAN": 0.692, "LDA": 0.691, "PBE0": 0.692, "ωB97M-V": 0.693, "Hartree–Fock": 0.693, "MP2": 0.692, "CCSD(T)": 0.693}, {"member": "Ta", "r²SCAN": 0.695, "LDA": 0.694, "PBE0": 0.695, "ωB97M-V": 0.695, "Hartree–Fock": 0.696, "MP2": 0.695, "CCSD(T)": 0.695}, {"member": "W", "r²SCAN": 0.699, "LDA": 0.698, "PBE0": 0.699, "ωB97M-V": 0.699, "Hartree–Fock": 0.7, "MP2": 0.698, "CCSD(T)": 0.699}, {"member": "Re", "r²SCAN": 0.703, "LDA": 0.701, "PBE0": 0.702, "ωB97M-V": 0.703, "Hartree–Fock": 0.704, "MP2": 0.703, "CCSD(T)": 0.703}, {"member": "Os", "r²SCAN": 0.707, "LDA": 0.705, "PBE0": 0.706, "ωB97M-V": 0.707, "Hartree–Fock": 0.708, "MP2": 0.707, "CCSD(T)": 0.707}, {"member": "Ir", "r²SCAN": 0.711, "LDA": 0.71, "PBE0": 0.711, "ωB97M-V": 0.711, "Hartree–Fock": 0.712, "MP2": 0.712, "CCSD(T)": 0.712}, {"member": "Pt", "r²SCAN": 0.716, "LDA": 0.715, "PBE0": 0.716, "ωB97M-V": 0.716, "Hartree–Fock": 0.717}, {"member": "Au", "r²SCAN": 0.722, "LDA": 0.721, "PBE0": 0.722, "ωB97M-V": 0.722, "Hartree–Fock": 0.723}, {"member": "Hg", "r²SCAN": 0.728, "LDA": 0.727, "PBE0": 0.728, "ωB97M-V": 0.728, "Hartree–Fock": 0.729}, {"member": "Tl", "r²SCAN": 0.733, "LDA": 0.731, "PBE0": 0.733, "ωB97M-V": 0.733, "Hartree–Fock": 0.734, "MP2": 0.733, "CCSD(T)": 0.733}, {"member": "Pb", "r²SCAN": 0.737, "LDA": 0.736, "PBE0": 0.737, "ωB97M-V": 0.738, "Hartree–Fock": 0.739, "MP2": 0.738, "CCSD(T)": 0.738}, {"member": "Bi", "r²SCAN": 0.742, "LDA": 0.74, "PBE0": 0.741, "ωB97M-V": 0.742, "Hartree–Fock": 0.743, "MP2": 0.742, "CCSD(T)": 0.742}], "agreement": {"margin": 0.005, "all methods but Hartree–Fock": {"on_each_member's_sign": {"agree": 69, "disagree": 0}, "on_each_pair's_order": {"agree": 2257, "disagree": 0, "too_close_to_tell": 89}}, "all methods": {"on_each_member's_sign": {"agree": 69, "disagree": 0}, "on_each_pair's_order": {"agree": 2256, "disagree": 0, "too_close_to_tell": 90}}, "LDA against r²SCAN": {"on_each_member's_sign": {"agree": 69, "disagree": 0}, "on_each_pair's_order": {"agree": 2260, "disagree": 0, "too_close_to_tell": 86}, "mean_difference": -0.00126, "mean_absolute_difference_as_percent_of_the_mean_size": 0.2, "mean_absolute_difference_in_changes_between_members_as_percent_of_their_mean_size": 0.4}, "PBE0 against r²SCAN": {"on_each_member's_sign": {"agree": 69, "disagree": 0}, "on_each_pair's_order": {"agree": 2262, "disagree": 0, "too_close_to_tell": 84}, "mean_difference": -0.000116, "mean_absolute_difference_as_percent_of_the_mean_size": 0.0, "mean_absolute_difference_in_changes_between_members_as_percent_of_their_mean_size": 0.2}, "ωB97M-V against r²SCAN": {"on_each_member's_sign": {"agree": 69, "disagree": 0}, "on_each_pair's_order": {"agree": 2261, "disagree": 0, "too_close_to_tell": 85}, "mean_difference": 0.000174, "mean_absolute_difference_as_percent_of_the_mean_size": 0.0, "mean_absolute_difference_in_changes_between_members_as_percent_of_their_mean_size": 0.2}, "MP2 against r²SCAN": {"on_each_member's_sign": {"agree": 65, "disagree": 0}, "on_each_pair's_order": {"agree": 1999, "disagree": 0, "too_close_to_tell": 81}, "mean_difference": 0.000308, "mean_absolute_difference_as_percent_of_the_mean_size": 0.1, "mean_absolute_difference_in_changes_between_members_as_percent_of_their_mean_size": 0.4}, "CCSD(T) against r²SCAN": {"on_each_member's_sign": {"agree": 65, "disagree": 0}, "on_each_pair's_order": {"agree": 1998, "disagree": 0, "too_close_to_tell": 82}, "mean_difference": 0.000446, "mean_absolute_difference_as_percent_of_the_mean_size": 0.1, "mean_absolute_difference_in_changes_between_members_as_percent_of_their_mean_size": 0.4}, "Hartree–Fock against r²SCAN": {"on_each_member's_sign": {"agree": 69, "disagree": 0}, "on_each_pair's_order": {"agree": 2259, "disagree": 0, "too_close_to_tell": 87}, "mean_difference": 0.00125, "mean_absolute_difference_as_percent_of_the_mean_size": 0.2, "mean_absolute_difference_in_changes_between_members_as_percent_of_their_mean_size": 0.5}}}]}